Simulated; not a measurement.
{"formula": "RbAg2VBr8", "space_group": "P-1", "property": "relaxed structure and formation energy", "method": {"name": "r²SCAN+rVV10", "program": "dft"}, "notes": ["A learned potential took the relaxation's first steps, and DFT finished it. No distortion of lower symmetry was looked for, except any that an order of spins or orbitals brings, so the crystal may be unstable against one.", "The hull is built from a list of measured and predicted phases of these elements, in the same method. Most of those were relaxed by a learned potential and then loosely by DFT, which in a few left the potential's cell as it was.", "In our tests the cohesive energies of 22 transition metals missed by 0.4 eV per atom on average, and a compound carries its elements' errors in proportion.", "A label such as Br1 counts that element's sites, in the structure's order.", "Our list of phases has no other structure of this formula, so none was compared.", "Its gap is called direct or indirect in the zone of the magnetic cell, which is twice as large as the crystal's primitive cell and folds its bands.", "Without a U, the gap in r²SCAN+rVV10 of a compound with moments on an open d shell can be several times too narrow.", "r²SCAN+rVV10 can choose the wrong magnetic order, or give one to a crystal that really has none."], "caution": "Some of these results are doubtful; see the notes after them.", "structure": {"cell": {"a": 6.726, "b": 6.382, "c": 8.22, "alpha": 76.37, "beta": 84.7, "gamma": 87.18}, "sites": [["Rb", "1a", 0, 0, 0], ["Ag", "2i", 0.4546, 0.5173, 0.7585], ["V", "1g", 0, 0.5, 0.5], ["Br", "2i", 0.0239, 0.5641, 0.7864], ["Br", "2i", 0.1762, 0.8256, 0.3819], ["Br", "2i", 0.3273, 0.2819, 0.5305], ["Br", "2i", 0.4984, 0.2169, 0.0431]], "relaxed_in": "r²SCAN+rVV10", "before_relaxation": {"source": "a calculated one from the Alexandria database", "space_group": "P-1", "cell": {"a": 6.678, "b": 7.128, "c": 8.978, "alpha": 74.24, "beta": 82.78, "gamma": 85.59}, "sites": [["Rb", "1a", 0, 0, 0], ["Ag", "2i", 0.4834, 0.5206, 0.8003], ["V", "1g", 0, 0.5, 0.5], ["Br", "2i", 0.0678, 0.5145, 0.7674], ["Br", "2i", 0.1628, 0.8054, 0.387], ["Br", "2i", 0.3299, 0.311, 0.4742], ["Br", "2i", 0.4874, 0.2121, 0.0393]]}}, "values": {"formation_energy_eV_per_atom": -0.858, "energy_above_hull_meV_per_atom": 43, "cohesive_energy_eV_per_atom": 2.85, "band_gap_eV": 0.08, "gap_is_direct": false, "least_direct_gap_eV": 0.15, "density_g_per_cm3": 4.82, "volume_Å3_per_atom": 28.44, "magnetic_order": "antiferromagnetic", "kind_of_order_is_decided_in_this_method": true, "net_moment_μB_per_formula_unit": 0.0, "dimensions_of_bonding": 3, "is_polar": false, "nearest_neighbours_Å": {"V–Br": 2.4, "Ag–Br": 2.66, "Rb–Br": 3.38}, "neighbours": {"Rb": "10 Br at 3.38 to 3.77 Å [2 more Br at 4.30 Å]", "Ag": "6 Br (5 at 2.66 to 2.89 and 1 at 3.52 Å) [2 more Br at 3.85 to 3.89 Å]", "V": "6 Br (2 at 2.40, 2 at 2.50 and 2 at 2.55 Å) [VBr₆ octahedron]", "Br1": "1 V at 2.50 Å, 1 Ag at 2.89 Å (V–Br–Ag 92°) and 2 Rb at 3.61 and 3.62 Å", "Br2": "1 V at 2.40 Å, 1 Rb at 3.38 Å and 1 Ag at 3.52 Å", "Br3": "1 V at 2.55 Å and 2 Ag at 2.75 and 2.87 Å", "Br4": "2 Ag at 2.66 and 2.68 Å (98° apart), 1 Br at 3.01 Å and 2 Rb at 3.60 and 3.77 Å"}, "shortest_distances_of_other_pairs_Å": {"Ag–V": 3.9}, "lowest_mixture_of_other_formulas": [{"formula": "Ag3Br4", "space_group": "C2/m", "share_of_atoms": 0.389, "formation_energy_eV_per_atom": -0.397, "structure_is_by_analogy": true}, {"formula": "Rb2VBr6", "space_group": "I4/mmm", "share_of_atoms": 0.375, "formation_energy_eV_per_atom": -1.475, "structure_is_by_analogy": true}, {"formula": "VBr3", "space_group": "R-3", "share_of_atoms": 0.167, "formation_energy_eV_per_atom": -1.164, "structure_is_by_analogy": true}, {"formula": "Br2", "share_of_atoms": 0.069}], "energy_above_that_mixture_meV_per_atom": 43}, "notes_on_the_results": {"notes": ["The crystal's relaxation moved far from the starting structure.", "Through its 6 Br, Ag shares edges with 2 Ag and 2 V. Through its 6 Br, V shares edges with 4 Ag. That count leaves out Rb.", "The formation energy is relative to bcc Rb, fcc Ag, bcc V and solid Br₂."], "on_the_method": {"known_error": "On compounds with a large volume per atom in our tests, it missed measured formation enthalpies by 0.06 eV per atom and volumes by 1.7% on average. Its competing phases and elements may have used any of our builds. Put on one zero, their energies agreed within 0.13 meV per atom in nine of ten, but about one magnetic run in fifty ended in another state."}}, "run_times": {"relaxation_and_ground_state": ["The learned potential PET-OMat, first guess at the structure, which DFT may not use (12 atoms): 8 s on 4 vCPUs (Intel Xeon).", "r²SCAN+rVV10 single point, 27 runs: from 12 s (12 atoms, 96 k-points, light settings) to 2.0 min (24 atoms, 144 k-points, spin-polarised) on 16 vCPUs, summing to 15 min.", "r²SCAN+rVV10 relaxation, 2 runs (12 atoms, 120 k-points, spin-polarised): 20 s (2 steps) and 74 s (10 steps) on 16 vCPUs (Intel Xeon).", "r²SCAN+rVV10 single point with band energies, 4 runs (24 atoms, 144 k-points, spin-polarised): from 2.8 min (bands at 76 k-points) to 3.7 min (bands at 15 k-points) on 16 vCPUs (Intel Xeon), summing to 13 min.", "Together these used 8.0 vCPU-hours."]}}